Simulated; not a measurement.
{"formula": "NpIrSn", "space_group": "Amm2", "property": "electric field gradients and quadrupole couplings", "method": {"name": "r²SCAN", "program": "dft", "known_error": "These runs use the DFT code's usual PAW data, as the ground state did."}, "notes": ["The gradients are for atoms at rest. Vzz is the tensor's principal value of largest size. A coupling is the size of eQVzz/h, for the isotope's tabulated quadrupole moment Q (Stone, IAEA, INDC(NDS)-0833, 2021). A site's number counts its element's sites in the structure's order.", "Spin–orbit coupling is left out, which can move the gradients at and beside Np, Ir and Sn. In our tests it moved some heavy elements' by next to nothing, and Bi's in Bi₂Se₃ by over half.", "The gradients are those of the magnetic state, whose order, uneven filling of the orbitals or slight distortion can give a site a gradient or an asymmetry that the structure's symmetry forbids. Where it makes a site's atoms differ, the largest is given. An NQR line leaves out the hyperfine field of that order, which would split it.", "The remaining notes are on the crystal's structure and ground state.", "A partly filled 5f shell has several states in r²SCAN, and a calculation can end in one that is up to 0.1 eV per atom above the lowest, with another gap and another ranking of the magnetic orders. In our tests, r²SCAN's volumes for metals with moments on uranium, plutonium or americium ran from 6% too small to 15% too large. An order of the 5f electrons can distort a crystal far more here than it really does: in our tests it strained a cubic one by 3.5%.", "The ground state's moments on neptunium are the spins alone, without the orbital moments that spin–orbit coupling brings. The real moments on neptunium, and their order, may be quite different, and in many such metals they vanish.", "DFT can miss strong correlation in the 5f bands of neptunium, so the real states at the Fermi level may be quite different.", "r²SCAN can give a metal moments that are too large, or that the real one lacks, and can choose the wrong order."], "caution": "Some of these results are doubtful; see the notes after them.", "values": {"sites": {"Np1": {"Vzz_1e21_V_per_m2": null}, "Np2": {"Vzz_1e21_V_per_m2": null}, "Ir1": {"Vzz_1e21_V_per_m2": 6.11, "asymmetry": 0.27, "Vzz_axis": "along a", "isotope": "191Ir", "quadrupole_coupling_size_MHz": 121, "highest_NQR_line_MHz": 61.0}, "Ir2": {"Vzz_1e21_V_per_m2": 36.4, "asymmetry": 0.38, "Vzz_axis": "along a", "isotope": "191Ir", "quadrupole_coupling_size_MHz": 719, "highest_NQR_line_MHz": 368}, "Sn1": {"Vzz_1e21_V_per_m2": 7.26, "asymmetry": 0.62}, "Sn2": {"Vzz_1e21_V_per_m2": -7.0, "asymmetry": 0.65}}}, "structure": {"cell": {"a": 4.072, "b": 12.774, "c": 7.478}, "sites": [["Np", "2a", 0, 0, 0], ["Np", "4d", 0, 0.2049, 0.3635], ["Ir", "2a", 0, 0, 0.5845], ["Ir", "4e", 0.5, 0.1573, 0.0732], ["Sn", "2b", 0.5, 0, 0.3341], ["Sn", "4e", 0.5, 0.1285, 0.7024]], "relaxed_in": "r²SCAN", "starting_structure": "a calculated one from the Materials Project"}, "ground_state": {"method": "r²SCAN", "program": "dft", "energy_above_hull_meV_per_atom": 0, "magnetic_order": "antiferromagnetic", "kind_of_order_is_decided_in_this_method": false}, "notes_on_the_results": {"notes": ["In 10²¹ V/m², Vzz comes out as −17.0 (asymmetry 0.71) at Np1 and −15.1 (asymmetry 0.26) at Np2. That isn't given as a value, since the f shell may be partly filled, and this calculation can't be relied on for which of its orbitals are filled.", "By Löwdin's projections in the DFT code, Ir1's d orbitals hold 8.09 electrons, and dxy + dx²−y² − (dxz + dyz)/2 − dz² is +0.10, with z along the axis of Vzz; Ir2's d orbitals hold 8.01 electrons, and dxy + dx²−y² − (dxz + dyz)/2 − dz² is +0.01, with z along the axis of Vzz. These counts move charge from anions to cations, so they compare only between sites with like neighbours, and to about 0.03 electron. A positive imbalance makes Vzz more positive, but uneven p orbitals, which aren't counted, often outweigh it.", "The gradient at Ir1 and Ir2 is less sure than the known error says.", "At Sn1 and Sn2, a coarser mesh of k-points may change the gradient by up to a quarter, or by 0.04 × 10²¹ V/m² where it is small.", "The remaining notes are on the crystal's structure and ground state.", "The crystal's relaxation began in space group P-62m with 9 atoms in the primitive cell, and didn't keep that symmetry."]}, "run_times": {"this_property": ["r²SCAN single point with electric field gradients (18 atoms, 504 k-points, spin-polarised): 16 min on 16 vCPUs (Intel Xeon).", "r²SCAN single point with electric field gradients on a coarser k-mesh as a check (18 atoms, 240 k-points, spin-polarised): 7.9 min on 16 vCPUs (Intel Xeon).", "r²SCAN single point (18 atoms, 240 k-points, spin-polarised): 3.6 min on 16 vCPUs (AMD EPYC).", "Together these used 7.2 vCPU-hours."]}}